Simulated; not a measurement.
{"formula": "Ca5GeSb2", "space_group": "Pnma", "property": "electric field gradients and quadrupole couplings", "method": {"name": "r²SCAN+rVV10", "program": "dft", "known_error": "In our tests on 74 crystals, 83 quadrupole couplings of various elements lay typically 10% from the measured ones, and within 25% four times in five, though small ones can be far off."}, "notes": ["The gradients are for atoms at rest. Vzz is the tensor's principal value of largest size. A coupling is the size of eQVzz/h, for the isotope's tabulated quadrupole moment Q (Stone, IAEA, INDC(NDS)-0833, 2021). A site's number counts its element's sites in the structure's order.", "Spin–orbit coupling is left out, which can move the gradients at and beside Sb. In our tests it moved some heavy elements' by next to nothing, and Bi's in Bi₂Se₃ by over half.", "The remaining notes are on the crystal's structure and ground state.", "Without spin–orbit coupling, a narrow gap in r²SCAN+rVV10 of a compound of Sb, Te, Hg or Tl can be too wide as well as too narrow."], "values": {"sites": {"Ca1": {"Vzz_1e21_V_per_m2": 2.21, "asymmetry": 0.03, "isotope": "43Ca", "quadrupole_coupling_size_MHz": 2.18, "highest_NQR_line_MHz": 0.468}, "Ca2": {"Vzz_1e21_V_per_m2": -0.57, "asymmetry": 0.72, "isotope": "43Ca", "quadrupole_coupling_size_MHz": 0.566, "highest_NQR_line_MHz": 0.115}, "Ca3": {"Vzz_1e21_V_per_m2": 0.67, "asymmetry": 0.06, "isotope": "43Ca", "quadrupole_coupling_size_MHz": 0.658, "highest_NQR_line_MHz": 0.141}, "Ca4": {"Vzz_1e21_V_per_m2": 2.44, "asymmetry": 0.71, "isotope": "43Ca", "quadrupole_coupling_size_MHz": 2.41, "highest_NQR_line_MHz": 0.488}, "Ge": {"Vzz_1e21_V_per_m2": 8.54, "asymmetry": 0.77, "isotope": "73Ge", "quadrupole_coupling_size_MHz": 40.5, "highest_NQR_line_MHz": 6.41}, "Sb": {"Vzz_1e21_V_per_m2": 4.77, "asymmetry": 0.68, "Vzz_axis": "at 59° to its shortest bond (to Ca)", "isotope": "121Sb", "quadrupole_coupling_size_MHz": 62.6, "highest_NQR_line_MHz": 17.5}}}, "structure": {"cell": {"a": 12.827, "b": 9.362, "c": 7.983}, "sites": [["Ca", "4c", 0.0002, 0.25, 0.052], ["Ca", "4c", 0.1932, 0.25, 0.6569], ["Ca", "4c", 0.2843, 0.25, 0.1801], ["Ca", "8d", 0.0831, 0.5252, 0.3325], ["Ge", "4c", 0.0058, 0.25, 0.4474], ["Sb", "8d", 0.1695, 0.0048, 0.9547]], "relaxed_in": "r²SCAN+rVV10", "starting_structure": "a guess, made by putting other elements into another crystal's structure, and relaxing or resizing it with learned potentials"}, "ground_state": {"method": "r²SCAN+rVV10", "program": "dft", "energy_above_hull_meV_per_atom": 0, "magnetic_order": "none"}, "notes_on_the_results": {"notes": ["By Löwdin's projections, Sb's p orbital along the axis of Vzz holds 1.41 electrons, and the two across it 1.44 each on average. These counts move charge from anions to cations, so they compare only between sites with like neighbours, and to about 0.03 electron. In our tests an imbalance of under 0.2 electron followed the gradient poorly."]}, "run_times": {"this_property": ["r²SCAN+rVV10 single point with electric field gradients (32 atoms, 54 k-points): 28 s on 16 vCPUs (AMD EPYC).", "r²SCAN+rVV10 single point (32 atoms, 54 k-points): 45 s on 16 vCPUs (AMD EPYC).", "Together these used 19 vCPU-minutes."]}}